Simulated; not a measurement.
{"formula": "AlTi2O4", "space_group": "I-4", "property": "a calculation that gave no result", "of": {"calculation": "magnetocrystalline anisotropy", "settings": {"functional": "r2SCAN", "self-consistent": false}}, "method": {"name": "magnetocrystalline anisotropy, for the crystal as relaxed in r²SCAN+U (U = 1.4 eV on Ti)", "program": "dft"}, "notes": ["The remaining notes are on the crystal's structure and ground state.", "r²SCAN+U can choose the wrong magnetic order, or give one to a crystal that really has none.", "A U can give moments to a compound with one d electron that really has none, as it does the metal SrVO₃, and VO₂, whose ions really pair.", "With a U, an order of the d orbitals can distort a crystal far more than it really does."], "caution": "The crystal's structure or ground state is in some doubt; see the notes after the results.", "structure": {"cell": {"a": 5.915, "c": 8.44}, "sites": [["Al", "2a", 0, 0, 0], ["Al", "2c", 0, 0.5, 0.25], ["Ti", "8g", 0.0006, 0.2431, 0.6255], ["O", "8g", 0.0073, 0.2463, 0.8763], ["O", "8g", 0.0078, 0.7417, 0.3744]], "relaxed_in": "r²SCAN+U (U = 1.4 eV on Ti)", "starting_structure": "a calculated one from the Open Quantum Materials Database"}, "ground_state": {"method": "r²SCAN+U", "program": "dft", "energy_above_hull_meV_per_atom": 12, "magnetic_order": "antiferromagnetic"}, "notes_on_the_results": {"notes": ["The anisotropy is not settled, since r²SCAN loses the gap that the crystal has in its ground state; and since the spins' response to spin–orbit coupling could not be solved in second variation. The finest k-mesh has 175 points, with a smearing of 0.1 eV.", "The remaining notes are on the crystal's structure and ground state.", "The crystal's structure is within 0.1 Å of space group Fd-3m.", "The crystal's relaxation began in space group Fd-3m with 14 atoms in the primitive cell, and didn't keep that symmetry.", "Learned potentials relaxed some other structures of this formula and put them higher, and DFT didn't calculate them, so one may still be lower.", "The lowest calculated mixture of competing phases rests on the fitted energy of Ti, with which that metal's compounds are usually off by 0.1 eV for each of its atoms, and seldom by over 0.3. Alloys and other metal-rich compounds of Ti are left out in r²SCAN+U, and one of them might lower the mixture."]}, "run_times": {"this_calculation": ["r²SCAN single point with force-theorem magnetic anisotropy, stopped by an error (28 atoms, 75 k-points, spin-polarised): 2.6 min on 16 vCPUs (AMD EPYC).", "r²SCAN single point, 4 runs (28 atoms, spin-polarised): from 63 s (75 k-points) to 2.3 min (175 k-points) on 16 vCPUs (AMD EPYC), summing to 7.0 min.", "pymatgen, Ewald sums of magnetic dipoles: 1 s on 4 vCPUs (AMD EPYC).", "Together these used 2.6 vCPU-hours."]}}